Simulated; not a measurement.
{"material": "amorphous SiO₂/largely crystalline HfO₂ with an oxide layer of 50% Ac and 50% P", "family": "dipole layers between amorphous silica and largely crystalline hafnia", "design": {"dopant": "P", "codopant": "Ac", "share": 50}, "added_cations_1e14_per_cm2": {"Ac": 3.63, "P": 3.63}, "method": "Learned potentials made this structure. NEP89 quenched the two films, and PET-MAD relaxed them, and then, with every mass set to 25 u, melted the middle of the stack at 5000 K, held it at 3200 K for 4.5 ps, cooled it to 1400 K in 9 ps and then to 100 K, and relaxed it. r²SCAN at 500 eV (PAW, Γ point, dipole correction) then relaxed it for up to 12 steps, towards 0.12 eV/Å. Atoms tagged 0 stayed where the potentials put them, and those tagged 2 moved as one body. The undoped stacks' and crystalline oxides' values were calculated beforehand in the DFT code, with the same PAW files. A threshold shift is the vacuum step of a blank, which is the same stack with a layer of HfO₂, less this stack's. In trials with P alone, no chain of bonds joined the silica to the hafnia in 3 of 16 cells. The shift of such a cell is that of two separate faces with the oxide between them, and not of a bonded gate stack.", "check_against_measurements": "This method missed its check: for six elements, differences between mean shifts were 0.32 V off, where 0.25 was allowed and predicting no change gives 0.44. That supports a large change's direction, and not its size. The other quantities are unchecked. No measured shift was compared for Ac. No measured shift was compared for P.", "limits": "There is no silicon channel, gate metal or fixed charge, and the layer was put at the interface by hand. The potentials have no explicit long-range electrostatics. PET-MAD's energies favour large dipoles more than r²SCAN's do, so it probably exaggerates differences between layers. The slab's free faces can set its gap. The melt's height is fixed by an assumed volume for each oxide, which the added thickness mostly repeats.", "note": "This is one small glass. Its step scatters from glass to glass by 0.6 to 1.2 V, depending on the layer, so only the mean of many is a prediction. A state's shares are as the DFT code divides it among the atoms, and another division would give other shares.", "zero_of_the_shifts": "The blank only adds HfO₂ to HfO₂, which should shift nothing, yet its vacuum step lies 0.26 ± 0.05 V from that of the stack with no layer, for an unknown cause. So the zero of these shifts is unsure by about that much, and those from the blank were mostly more negative than the measured ones.", "threshold_shift_of_all_cells_V": {"mean": -0.328, "standard_error": 0.091, "cells": 127, "mean_from_the_stack_with_no_layer": -0.067}, "r2SCAN": {"vacuum_step_hafnia_less_silica_eV": -1.864, "slab_gap_eV": 2.944, "highest_filled_state_shares": {"Si": 0.01, "O": 0.86, "Hf": 0.0, "P": 0.0, "Ac": 0.13}, "lowest_empty_state_shares": {"Si": 0.0, "O": 0.46, "Hf": 0.54, "P": 0.0, "Ac": 0.0}, "threshold_shift_V": 0.704, "largest_force_left_eV_per_angstrom": 1.692, "dopants": {"Ac": {"effective_coordination_number": 5.49, "oxygen_bond_angstrom": 2.503, "share_of_its_oxygens_on_Si": 0.43, "share_of_its_oxygens_on_Hf": 0.29}, "P": {"effective_coordination_number": 3.9, "oxygen_bond_angstrom": 1.541, "share_of_its_oxygens_on_Si": 0.07, "share_of_its_oxygens_on_Hf": 0.47}}, "Si_O_Si_bridges": 45, "oxygens_on_one_Si": 6, "O_O_bonds": 0}, "structure_from_the_learned_potentials": {"cell_angstrom": [10.5, 10.5, 30.0], "elements": "Si Si O O Si O Si O Si Si O O O O O O Si O O Si O O Si O O O O O Si O O O O Si O O Si Si O O Si O Si Si O O Si Si O O O O O O Si O O O O O O O Si O O Si O Si Si O O Si O O O O O O Hf O Hf O O O Hf O O O O O O O Hf O O Hf O O O Hf O Hf Hf Hf Hf O Hf O Hf Hf O Hf O O O O O Hf O O Hf Hf O O Hf Hf O O O O O O O O O Hf Hf O O O Hf O Hf Hf O P O Ac Ac O O O Ac O O P Ac P O O O P O O O O O O", "tags": "010100001110000111011110010011111110011000011100010101100011100111101110222111122111211111221222111121221221211221212112212121111211122211211112111111111111111111111111", "positions_angstrom": [[4.026, 0.804, 5.98], [10.297, 0.974, 12.082], [7.85, 9.579, 5.134], [5.922, 8.062, 11.822], [6.425, 9.243, 5.892], [7.815, 1.216, 8.348], [9.622, 6.257, 5.809], [5.628, 2.714, 8.627], [4.911, 7.972, 10.52], [2.796, 2.466, 10.65], [1.674, 5.583, 11.915], [0.784, 2.546, 5.289], [5.471, 4.987, 5.34], [0.204, 5.222, 5.109], [9.85, 6.064, 7.428], [5.772, 7.623, 9.224], [6.861, 2.011, 9.413], [2.058, 9.74, 9.165], [6.724, 6.075, 7.401], [6.547, 6.25, 8.973], [10.156, 4.178, 9.241], [3.561, 3.744, 10.028], [9.268, 3.612, 10.434], [9.876, 7.841, 5.462], [8.093, 5.905, 5.3], [4.468, 9.521, 10.297], [2.8, 4.302, 5.228], [1.184, 4.244, 7.302], [8.225, 6.19, 11.479], [6.301, 1.016, 10.598], [1.425, 6.181, 9.29], [2.084, 1.829, 9.325], [3.861, 1.38, 11.277], [4.685, 3.996, 8.916], [5.635, 5.085, 9.574], [3.598, 0.368, 7.513], [8.024, 10.09, 8.257], [2.121, 6.576, 10.781], [0.374, 4.905, 17.773], [4.524, 2.376, 5.824], [1.084, 0.961, 5.592], [5.212, 10.276, 5.508], [9.383, 9.387, 5.704], [8.952, 9.102, 10.895], [9.26, 4.859, 11.532], [1.966, 2.782, 11.941], [1.238, 4.073, 5.69], [2.177, 0.593, 8.302], [4.113, 4.438, 7.481], [4.961, 10.145, 12.75], [6.049, 7.687, 5.493], [3.735, 6.867, 10.614], [2.629, 0.649, 5.112], [7.869, 9.44, 9.743], [4.993, 0.25, 11.192], [6.734, 9.429, 7.494], [9.28, 9.691, 7.309], [1.032, 0.646, 7.18], [7.765, 3.195, 10.04], [9.892, 2.311, 11.191], [1.714, 8.097, 11.262], [10.432, 10.447, 5.011], [4.257, 4.004, 5.923], [9.097, 10.36, 11.933], [7.879, 6.205, 9.881], [1.228, 9.387, 10.475], [10.252, 9.077, 9.951], [0.467, 5.274, 8.322], [5.659, 8.679, 13.333], [8.844, 7.696, 11.701], [5.098, 7.502, 14.224], [6.55, 6.152, 5.807], [5.385, 9.944, 24.177], [7.851, 8.525, 22.835], [2.836, 10.068, 24.291], [7.1, 9.955, 16.766], [2.767, 3.008, 20.42], [0.492, 10.245, 20.922], [1.534, 3.28, 18.675], [10.358, 10.096, 24.334], [9.687, 1.521, 23.981], [3.185, 7.773, 18.253], [0.069, 8.151, 22.248], [6.067, 6.42, 16.973], [9.454, 4.859, 23.848], [7.782, 4.755, 19.029], [8.406, 1.21, 18.654], [7.724, 6.582, 20.861], [5.734, 1.196, 18.711], [0.044, 1.725, 22.25], [2.947, 6.725, 24.218], [7.875, 4.673, 22.664], [4.589, 1.325, 20.362], [0.45, 3.184, 24.127], [8.32, 6.551, 24.308], [6.607, 10.129, 22.608], [8.219, 2.796, 20.66], [7.128, 1.256, 15.011], [5.215, 5.208, 22.149], [4.195, 6.258, 17.572], [5.415, 1.469, 22.372], [4.11, 8.373, 20.15], [4.09, 8.407, 23.729], [1.78, 3.18, 22.602], [7.208, 6.72, 18.665], [2.603, 8.434, 22.315], [1.492, 10.131, 22.684], [8.404, 8.394, 18.731], [4.142, 1.221, 23.982], [9.818, 1.407, 20.202], [0.693, 1.449, 18.615], [9.512, 8.2, 23.886], [0.26, 6.611, 24.19], [5.208, 8.235, 22.0], [2.68, 4.972, 22.374], [5.167, 5.99, 19.37], [5.668, 1.911, 24.989], [3.994, 4.789, 20.476], [2.668, 6.762, 20.597], [8.538, 3.131, 24.69], [6.816, 6.499, 22.791], [8.996, 4.785, 20.654], [7.926, 1.041, 23.26], [1.676, 10.304, 15.525], [4.21, 5.108, 23.883], [1.35, 6.765, 18.812], [8.695, 6.164, 17.042], [4.943, 0.08, 15.465], [3.43, 10.207, 20.146], [3.366, 3.185, 24.052], [8.504, 10.168, 20.6], [0.092, 4.954, 22.226], [2.812, 5.068, 18.72], [5.438, 6.937, 24.165], [2.62, 1.316, 22.46], [1.573, 6.635, 22.62], [7.091, 2.801, 18.88], [5.987, 10.335, 20.724], [5.898, 4.464, 24.669], [5.337, 3.306, 20.022], [7.094, 10.049, 18.972], [0.674, 8.665, 18.951], [9.777, 8.575, 20.314], [6.727, 2.978, 23.75], [1.145, 0.14, 11.538], [8.079, 2.397, 15.642], [0.206, 1.477, 13.526], [0.522, 4.105, 13.31], [2.745, 0.868, 13.929], [0.071, 3.483, 20.073], [7.315, 3.011, 16.853], [4.824, 3.465, 15.406], [0.028, 10.194, 16.879], [5.818, 8.384, 19.023], [6.861, 9.397, 14.295], [3.387, 3.706, 15.825], [6.447, 5.394, 14.752], [10.152, 5.853, 16.689], [2.426, 3.265, 14.711], [7.238, 5.841, 12.661], [0.524, 7.126, 16.89], [6.423, 10.397, 15.462], [8.14, 3.46, 14.562], [2.903, 2.951, 17.097], [10.278, 5.284, 15.311], [3.278, 5.255, 16.061], [9.378, 1.754, 16.044], [10.264, 6.452, 20.04]]}, "structure_after_r2SCAN": {"cell_angstrom": [10.5, 10.5, 30.0], "elements": "Si Si O O Si O Si O Si Si O O O O O O Si O O Si O O Si O O O O O Si O O O O Si O O Si Si O O Si O Si Si O O Si Si O O O O O O Si O O O O O O O Si O O Si O Si Si O O Si O O O O O O Hf O Hf O O O Hf O O O O O O O Hf O O Hf O O O Hf O Hf Hf Hf Hf O Hf O Hf Hf O Hf O O O O O Hf O O Hf Hf O O Hf Hf O O O O O O O O O Hf Hf O O O Hf O Hf Hf O P O Ac Ac O O O Ac O O P Ac P O O O P O O O O O O", "tags": "010100001110000111011110010011111110011000011100010101100011100111101110222111122111211111221222111121221221211221212112212121111211122211211112111111111111111111111111", "positions_angstrom": [[4.026, 0.804, 5.98], [10.32, 0.988, 12.143], [7.85, 9.579, 5.134], [5.641, 8.184, 12.138], [6.425, 9.243, 5.892], [7.815, 1.216, 8.348], [9.622, 6.257, 5.809], [5.628, 2.714, 8.627], [4.888, 8.015, 10.651], [2.722, 2.579, 10.565], [1.671, 5.639, 11.908], [0.784, 2.546, 5.289], [5.471, 4.987, 5.34], [0.204, 5.222, 5.109], [9.85, 6.064, 7.428], [5.901, 7.643, 9.464], [6.888, 2.045, 9.396], [2.07, 9.758, 9.178], [6.724, 6.075, 7.401], [6.588, 6.276, 8.965], [10.232, 4.134, 9.266], [3.515, 3.855, 9.966], [9.293, 3.637, 10.455], [9.876, 7.841, 5.462], [8.093, 5.905, 5.3], [4.492, 9.565, 10.321], [2.8, 4.302, 5.228], [1.184, 4.244, 7.302], [8.187, 6.227, 11.245], [6.329, 1.078, 10.6], [1.395, 6.228, 9.279], [2.036, 1.89, 9.256], [3.853, 1.528, 11.093], [4.713, 4.029, 8.909], [5.692, 5.095, 9.57], [3.598, 0.368, 7.513], [8.024, 10.09, 8.257], [2.086, 6.633, 10.77], [0.459, 5.813, 17.308], [4.524, 2.376, 5.824], [1.084, 0.961, 5.592], [5.212, 10.276, 5.508], [9.383, 9.387, 5.704], [8.94, 9.142, 10.898], [9.238, 4.959, 11.466], [1.945, 2.889, 11.901], [1.238, 4.073, 5.69], [2.177, 0.593, 8.302], [4.113, 4.438, 7.481], [4.875, 10.492, 12.723], [6.049, 7.687, 5.493], [3.709, 6.91, 10.611], [2.629, 0.649, 5.112], [7.858, 9.492, 9.757], [4.956, 0.387, 11.099], [6.734, 9.429, 7.494], [9.28, 9.691, 7.309], [1.032, 0.646, 7.18], [7.81, 3.22, 10.001], [9.866, 2.39, 11.35], [1.69, 8.151, 11.272], [10.432, 10.447, 5.011], [4.257, 4.004, 5.923], [9.116, 10.376, 11.953], [8.075, 6.238, 9.613], [1.206, 9.436, 10.477], [10.237, 9.086, 9.95], [0.467, 5.274, 8.322], [5.469, 9.124, 13.49], [8.733, 7.724, 11.672], [4.752, 8.238, 14.649], [6.55, 6.152, 5.807], [5.426, 11.029, 23.563], [7.892, 9.61, 22.22], [2.876, 11.153, 23.676], [7.565, 10.775, 16.343], [3.034, 4.1, 19.828], [0.755, 11.313, 20.207], [1.701, 4.323, 18.145], [10.399, 11.181, 23.719], [9.728, 2.606, 23.366], [3.415, 8.822, 17.603], [0.135, 9.296, 21.665], [6.416, 7.074, 16.393], [9.495, 5.944, 23.233], [8.063, 5.771, 18.354], [8.576, 2.297, 18.073], [7.848, 7.545, 20.239], [5.962, 2.247, 18.095], [0.136, 2.672, 21.682], [2.987, 7.81, 23.604], [7.916, 5.758, 22.049], [4.721, 2.433, 19.647], [0.491, 4.269, 23.512], [8.361, 7.636, 23.694], [6.647, 11.214, 21.993], [8.438, 3.9, 20.05], [7.392, 1.866, 14.477], [5.27, 6.286, 21.536], [4.463, 7.378, 16.725], [5.456, 2.554, 21.757], [4.328, 9.44, 19.411], [4.131, 9.492, 23.114], [1.821, 4.265, 21.987], [7.426, 7.737, 18.04], [2.644, 9.52, 21.7], [1.532, 11.216, 22.07], [8.594, 9.434, 18.281], [4.183, 2.306, 23.367], [10.019, 2.46, 19.582], [0.783, 2.583, 17.976], [9.553, 9.285, 23.271], [0.301, 7.696, 23.575], [5.286, 9.328, 21.386], [2.721, 6.058, 21.759], [5.315, 7.123, 18.654], [5.708, 2.996, 24.375], [4.171, 5.919, 19.761], [2.93, 7.824, 19.965], [8.578, 4.216, 24.075], [6.857, 7.584, 22.176], [9.161, 5.848, 20.055], [7.966, 2.126, 22.645], [2.2, 11.098, 15.588], [4.25, 6.193, 23.268], [1.628, 7.828, 18.187], [9.075, 7.436, 16.663], [5.249, 0.798, 15.333], [3.642, 11.276, 19.452], [3.407, 4.27, 23.437], [8.751, 11.257, 20.035], [0.127, 6.073, 21.653], [3.015, 6.169, 17.972], [5.479, 8.022, 23.55], [2.661, 2.402, 21.845], [1.614, 7.72, 22.006], [7.271, 3.872, 18.281], [6.149, 11.432, 20.113], [5.939, 5.549, 24.054], [5.574, 4.418, 19.368], [7.345, 11.109, 18.468], [0.861, 9.684, 18.208], [10.053, 9.648, 19.652], [6.768, 4.063, 23.135], [1.124, 0.243, 11.451], [8.134, 3.194, 15.054], [0.203, 1.355, 13.64], [0.362, 4.263, 13.31], [3.216, 1.579, 13.928], [0.415, 4.494, 19.736], [7.264, 3.876, 16.146], [4.676, 3.611, 14.742], [0.11, 11.102, 16.089], [6.035, 9.462, 18.329], [6.894, 9.868, 14.092], [3.558, 4.248, 15.584], [6.157, 5.726, 14.205], [10.376, 6.798, 16.173], [2.248, 3.939, 14.876], [6.814, 5.877, 12.022], [1.038, 7.879, 16.157], [6.698, 11.069, 15.13], [8.102, 4.123, 13.864], [3.424, 3.738, 17.016], [10.234, 6.061, 14.862], [3.88, 5.781, 15.555], [9.522, 2.885, 15.506], [10.573, 7.544, 19.528]]}, "run_times": ["melt and quench of 2 cells with the learned potential PET-MAD, 64 runs (168 atoms): 2,144 to 7,727 s each on 4 vCPUs (AMD EPYC, Intel Xeon).", "r²SCAN relaxation, 127 runs (168 atoms): 392 to 2,006 s each on 16 vCPUs (AMD EPYC, Intel Xeon).", "HSE06 single point, 4 runs (168 atoms): 931 to 1,715 s each on 16 vCPUs (AMD EPYC, Intel Xeon)."]}